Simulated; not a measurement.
{"formula": "CaAg6Au6", "space_group": "Immm", "property": "Bader charges", "method": {"name": "r²SCAN, with Bader's analysis of the density", "program": "our DFT code", "known_error": "In our tests on over 100 crystals, our DFT code's and VASP's mean charges of an element differed by 0.01 e in the median, and by about 0.3 e at most, in perchlorates, where our DFT code's match a calculation with all the electrons."}, "notes": ["Sites are numbered by element in the order of the structure's list, and are given only where an element's atoms differ by 0.05 e or more.", "A Bader charge is not an oxidation state: in a salt it's usually smaller, and in an alloy it also counts how the atoms share the space.", "Our own script averages the atoms' charges, and gives any maximum of the density on a bond between two like atoms of a non-metal or metalloid to those atoms.", "Electrons between the atoms, as in an electride, count as an atom's unless the density has a maximum there.", "The values leave out spin–orbit coupling."], "values": {"mean_charges_e": {"Ca": 1.52, "Ag": 0.09, "Au": -0.35}, "charges_of_unlike_sites_e": {"Au1": -0.38, "Au2": -0.33}, "mean_basin_volumes_Å3": {"Ca": 15.0, "Ag": 18.4, "Au": 20.5}}, "structure": {"cell": {"a": 5.485, "b": 9.506, "c": 9.537}, "sites": [["Ca", "2a", 0, 0, 0], ["Ag", "4g", 0, 0.3534, 0], ["Ag", "4h", 0, 0.2815, 0.5], ["Ag", "4i", 0, 0, 0.3539], ["Au", "4j", 0.5, 0, 0.2106], ["Au", "8k", 0.25, 0.25, 0.25]], "relaxed_in": "r²SCAN", "starting_structure": "a calculated one from the Alexandria database"}, "ground_state": {"method": "r²SCAN", "program": "our DFT code", "energy_above_hull_meV_per_atom": 50, "magnetic_order": "none"}, "run_times": {"this_property": ["Our DFT code, r²SCAN single point with Bader charges (13 atoms, 360 k-points): 30 s on 16 vCPUs (Intel Xeon)."]}}